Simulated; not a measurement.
{"formula": "Hf2TaRh", "space_group": "P4/mmm", "property": "orbital make-up of the electronic states", "method": {"name": "r²SCAN, with Löwdin's projections of the states", "program": "our DFT code", "known_error": "In our tests on 61 crystals, our DFT code and VASP agreed within 0.05 eV on a centre and 1 point on a share nine times in ten, but another choice of orbitals often changes a share by 10 to 60% of itself, and typically moves a centre by 0.1 eV, or by 0.3 for an early metal's d and 0.7 for a metal's p."}, "notes": ["Our DFT code projects the states on free atoms' orbitals, made orthogonal by Löwdin's method, and our own script averages over energy, so counts and shares are approximate.", "A shell's centre is the mean energy of the middle 80% of its filled states, over all its element's atoms, and its marks are the means around their 10% and 90% points. Its count includes its share of the bonds, so a formally empty shell has one too.", "Energies are from the Fermi level, and states are counted down to −12 eV, or −17 for Hf 5d and Ta 5d. A shell may have gaps between its marks, so its centre is a mean and needn't be a level. Weight in a distant band can pull a mark far out, and the centre too.", "Densities of states are of both spins, and are converged to about 5%, except beside narrow peaks and in dips. Those at the Fermi level are averaged over about 0.1 eV, so beside a steep edge they take in its tail.", "The rest of the states lies in shells that aren't named, such as most elements' outer s, or in no orbital, as between the atoms. Most metals' empty p shells aren't projected on, so their neighbours' counts and shares take in part of that weight.", "These states are calculated without spin–orbit coupling, which would split Hf 5d and Ta 5d."], "values": {"filled_shells": {"Hf 5d": {"electrons_per_atom": 3.0, "centre_eV": -2.21, "lower_mark_eV": -4.3, "upper_mark_eV": -0.3}, "Ta 5d": {"electrons_per_atom": 4.0, "centre_eV": -1.62, "lower_mark_eV": -3.7, "upper_mark_eV": -0.4}, "Rh 4d": {"electrons_per_atom": 8.3, "centre_eV": -3.13, "lower_mark_eV": -4.4, "upper_mark_eV": -1.5}}, "states_at_the_fermi_level_per_eV_per_atom": 0.69, "mean_states_per_eV_per_atom_in_ranges_from_the_fermi_level": {"−1.5 to 0 eV": 0.97, "−0.3 to 0 eV": 0.93, "0 to 0.3 eV": 0.59, "0 to 1.5 eV": 0.79}, "shares_at_the_fermi_level_percent": {"Hf 5d": 45, "Ta 5d": 29, "Rh 4d": 12, "the rest": 13}, "states_at_the_fermi_level_per_eV_per_atom_of_its_element": {"Hf 5d": 0.62, "Ta 5d": 0.81, "Rh 4d": 0.34}}, "structure": {"cell": {"a": 3.254, "c": 6.97}, "sites": [["Hf", "2g", 0, 0, 0.2659], ["Ta", "1c", 0.5, 0.5, 0], ["Rh", "1d", 0.5, 0.5, 0.5]], "relaxed_in": "r²SCAN", "starting_structure": "a calculated one from the Alexandria database"}, "ground_state": {"method": "r²SCAN", "program": "our DFT code", "energy_above_hull_meV_per_atom": 32, "magnetic_order": "none"}, "notes_on_the_results": {"notes": ["Within 1.5 eV of the Fermi level the density of states, per eV and atom and averaged over about 0.1 eV, is highest (1.30) at +1.40 eV. Within 1.5 eV of the Fermi level it is lowest (0.59) at +0.15 eV."]}, "run_times": {"this_property": ["Our DFT code, r²SCAN single point with density of states (4 atoms, 605 k-points, 4,000-point k-mesh for the density of states): 24 s on 4 vCPUs (AMD EPYC)."]}}